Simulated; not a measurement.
{"material": "amorphous SiO₂/largely crystalline HfO₂ with an oxide layer of 50% Ge and 50% Li, at 3.6×10¹⁴ cations/cm²", "family": "thinner and thicker dipole layers between amorphous silica and largely crystalline hafnia", "design": {"dopant": "Li", "codopant": "Ge", "share": 50, "cations": 4}, "added_cations_1e14_per_cm2": {"Ge": 1.81, "Li": 1.81}, "method": "Learned potentials made this structure. NEP89 quenched the two films, and PET-MAD relaxed them, and then, with every mass set to 25 u, melted the middle of the stack at 5000 K, held it at 3200 K for 4.5 ps, cooled it to 1400 K in 9 ps and then to 100 K, and relaxed it. r²SCAN at 500 eV (PAW, Γ point, dipole correction) then relaxed it for up to 12 steps, towards 0.12 eV/Å. Atoms tagged 0 stayed where the potentials put them, and those tagged 2 moved as one body. The undoped stacks' and crystalline oxides' values were calculated beforehand in the DFT code, with the same PAW files. A threshold shift is the vacuum step of a blank, which is the same stack with a layer of HfO₂, less this stack's. The blank's layer has as many cations as this one. What HSE06 adds to the blank is taken from a blank with eight. No cell was tested for whether bonds still join the silica to the hafnia.", "check_against_measurements": "At this dose the method failed its check. With La, Al and Y, mean shifts from the blank were 0.165 V off, where predicting no shift gives 0.166, though the three came out in the measured order. From the stack with no layer, which wasn't the check's zero, they were 0.05 V off. The measured values were interpolated or scaled from other doses, and the other elements and quantities are unchecked at this one. No measured shift was compared for Ge. No measured shift was compared for Li.", "limits": "There is no silicon channel, gate metal or fixed charge, and the layer was put at the interface by hand. The potentials have no explicit long-range electrostatics. PET-MAD's energies favour large dipoles more than r²SCAN's do, so it probably exaggerates differences between layers. The slab's free faces can set its gap. The melt's height is fixed by an assumed volume for each oxide, which the added thickness mostly repeats.", "note": "This is one small glass. Its step scatters from glass to glass by 0.6 to 1.2 V, depending on the layer, so only the mean of many is a prediction. A state's shares are as the DFT code divides it among the atoms, and another division would give other shares.", "zero_of_the_shifts": "The blank only adds HfO₂ to HfO₂, which should shift nothing, yet its vacuum step lies 0.21 ± 0.05 V from that of the stack with no layer, for an unknown cause. So the zero of these shifts is unsure by about that much, and those from the blank were mostly more negative than the measured ones.", "threshold_shift_of_all_cells_V": {"mean": -0.476, "standard_error": 0.076, "cells": 126, "mean_from_the_stack_with_no_layer": -0.257}, "r2SCAN": {"vacuum_step_hafnia_less_silica_eV": -0.819, "slab_gap_eV": 2.022, "highest_filled_state_shares": {"O": 0.95, "Si": 0.0, "Hf": 0.05, "Li": 0.0, "Ge": 0.0}, "lowest_empty_state_shares": {"O": 0.52, "Si": 0.01, "Hf": 0.07, "Li": 0.0, "Ge": 0.39}, "threshold_shift_V": -0.972, "largest_force_left_eV_per_angstrom": 0.122, "dopants": {"Ge": {"effective_coordination_number": 4.15, "oxygen_bond_angstrom": 1.793, "share_of_its_oxygens_on_Si": 0.33, "share_of_its_oxygens_on_Hf": 0.78}, "Li": {"effective_coordination_number": 3.25, "oxygen_bond_angstrom": 2.082, "share_of_its_oxygens_on_Si": 0.43, "share_of_its_oxygens_on_Hf": 0.86}}, "Si_O_Si_bridges": 43, "oxygens_on_one_Si": 11, "O_O_bonds": 0}, "structure_from_the_learned_potentials": {"cell_angstrom": [10.5, 10.5, 28.0], "elements": "O Si O O O O O O O O O O O Si Si Si O O Si Si O O O O Si Si O Si Si O Si O Si O O O O Si O Si Si O O O Si O O O O O Si O O O O O O O Si O Si O Si O O Si Si Si Si O O O O Hf O O O Hf O O O Hf O O Hf O O Hf Hf O O Hf O O O O Hf O O O O Hf Hf O Hf O Hf Hf O Hf O O O Hf O O Hf O O Hf O O O Hf Hf O Hf O O O O Hf Hf O O Hf O O O O O Hf O O O Li O O O O Ge Ge Li", "tags": "100110001110111100110010000011100110110001111101011010011110000111001100121121222111221122211111122121222221211212221121221121112212211221112221111111111", "positions_angstrom": [[8.83, 7.629, 12.76], [8.002, 7.991, 6.379], [7.133, 3.147, 7.75], [7.855, 6.532, 9.819], [2.56, 5.73, 11.379], [8.863, 3.274, 5.843], [6.727, 7.056, 5.993], [1.797, 2.548, 8.829], [0.785, 7.752, 11.652], [3.58, 8.102, 13.2], [3.318, 7.873, 10.086], [3.029, 1.208, 6.915], [10.179, 9.989, 12.421], [4.758, 9.184, 12.824], [10.126, 3.732, 12.15], [3.037, 7.076, 14.359], [7.755, 9.486, 5.718], [6.931, 1.698, 5.494], [5.34, 5.521, 15.358], [2.813, 0.436, 13.851], [6.109, 5.636, 8.126], [7.339, 0.576, 7.854], [0.089, 3.462, 10.544], [2.779, 5.827, 8.731], [5.842, 5.8, 6.538], [6.678, 1.872, 8.621], [9.803, 2.257, 8.298], [6.895, 0.259, 6.295], [4.515, 8.912, 9.816], [1.646, 6.45, 13.766], [1.262, 6.302, 12.199], [10.271, 7.116, 8.51], [10.006, 3.238, 6.98], [2.169, 0.264, 12.319], [6.35, 2.85, 12.945], [5.298, 10.439, 6.297], [5.045, 5.843, 10.429], [7.428, 2.358, 11.807], [10.113, 4.796, 7.426], [2.876, 5.554, 7.131], [8.895, 7.682, 9.169], [6.954, 2.143, 10.22], [8.515, 3.558, 11.95], [4.752, 9.648, 11.233], [9.831, 8.431, 11.827], [0.368, 2.155, 12.57], [8.03, 8.326, 7.964], [2.919, 7.593, 15.855], [1.516, 6.285, 6.546], [6.174, 8.568, 13.188], [0.712, 0.708, 11.859], [4.183, 9.732, 8.463], [8.163, 0.945, 12.171], [0.881, 2.665, 6.331], [4.234, 6.1, 6.408], [9.245, 8.713, 10.34], [4.366, 0.003, 13.694], [2.722, 2.033, 14.163], [3.431, 6.271, 10.148], [3.01, 3.944, 6.938], [10.464, 6.344, 7.087], [6.355, 4.455, 5.723], [4.367, 0.51, 7.501], [10.243, 3.963, 13.957], [0.45, 0.847, 10.282], [6.259, 6.505, 9.478], [2.219, 2.569, 7.249], [7.271, 3.165, 6.138], [0.37, 2.293, 9.526], [5.829, 8.056, 9.399], [9.401, 7.14, 6.081], [5.075, 1.674, 8.403], [2.8, 5.073, 17.815], [9.12, 10.14, 22.079], [10.181, 0.965, 14.701], [1.9, 10.093, 14.881], [5.62, 8.676, 20.685], [7.891, 10.312, 16.504], [2.12, 0.899, 20.499], [2.121, 3.425, 20.687], [7.37, 0.933, 22.454], [7.553, 7.699, 14.359], [9.231, 4.967, 17.762], [0.346, 2.748, 18.871], [7.369, 7.558, 20.975], [3.868, 6.184, 22.446], [0.478, 6.534, 16.518], [2.047, 3.121, 17.96], [2.12, 10.142, 22.08], [3.871, 8.992, 22.506], [9.118, 0.894, 20.496], [5.725, 8.391, 17.849], [5.362, 6.349, 16.78], [6.563, 5.819, 14.31], [6.933, 10.055, 18.246], [7.539, 0.916, 14.698], [6.703, 2.718, 15.081], [3.87, 0.934, 22.45], [2.12, 8.674, 20.688], [8.329, 3.458, 15.963], [5.621, 6.15, 20.494], [2.001, 7.201, 17.623], [3.87, 2.309, 20.979], [9.12, 3.42, 20.69], [5.62, 4.893, 22.075], [7.367, 3.744, 22.505], [3.868, 7.56, 20.977], [0.931, 2.495, 14.81], [7.369, 8.992, 22.502], [8.962, 2.926, 18.007], [4.43, 9.932, 18.212], [0.371, 3.741, 22.505], [7.266, 2.386, 18.854], [5.621, 10.143, 22.079], [9.122, 8.671, 20.687], [0.367, 6.182, 22.455], [9.184, 7.116, 17.892], [3.995, 7.28, 18.717], [9.123, 6.143, 20.494], [0.621, 10.288, 16.481], [2.114, 6.148, 20.496], [3.871, 3.743, 22.505], [0.033, 5.321, 12.011], [9.804, 5.088, 15.749], [0.37, 7.554, 20.98], [8.764, 9.347, 14.657], [5.51, 1.094, 18.374], [8.551, 6.676, 15.845], [0.371, 8.991, 22.506], [7.369, 6.185, 22.446], [6.583, 8.683, 16.038], [2.12, 4.892, 22.078], [7.369, 2.306, 20.98], [0.378, 7.356, 18.907], [3.798, 2.296, 18.732], [0.37, 2.306, 20.979], [5.62, 3.426, 20.684], [7.338, 7.465, 18.744], [5.285, 3.958, 15.725], [9.368, 1.124, 17.165], [5.623, 0.9, 20.498], [9.12, 4.891, 22.079], [0.368, 0.931, 22.45], [6.164, 1.449, 16.537], [4.062, 5.81, 14.395], [5.853, 4.829, 12.741], [1.71, 9.227, 17.672], [0.87, 3.842, 16.32], [1.636, 1.541, 16.723], [9.444, 9.039, 17.104], [8.856, 0.315, 13.684], [4.572, 5.46, 18.378], [2.66, 10.11, 18.992]]}, "structure_after_r2SCAN": {"cell_angstrom": [10.5, 10.5, 28.0], "elements": "O Si O O O O O O O O O O O Si Si Si O O Si Si O O O O Si Si O Si Si O Si O Si O O O O Si O Si Si O O O Si O O O O O Si O O O O O O O Si O Si O Si O O Si Si Si Si O O O O Hf O O O Hf O O O Hf O O Hf O O Hf Hf O O Hf O O O O Hf O O O O Hf Hf O Hf O Hf Hf O Hf O O O Hf O O Hf O O Hf O O O Hf Hf O Hf O O O O Hf Hf O O Hf O O O O O Hf O O O Li O O O O Ge Ge Li", "tags": "100110001110111100110010000011100110110001111101011010011110000111001100121121222111221122211111122121222221211212221121221121112212211221112221111111111", "positions_angstrom": [[8.88, 7.6, 12.733], [8.002, 7.991, 6.379], [7.133, 3.147, 7.75], [7.863, 6.529, 9.824], [2.594, 5.74, 11.395], [8.863, 3.274, 5.843], [6.727, 7.056, 5.993], [1.797, 2.548, 8.829], [0.784, 7.762, 11.522], [3.799, 7.893, 13.193], [3.324, 7.864, 10.079], [3.029, 1.208, 6.915], [10.146, 9.983, 12.392], [4.782, 9.14, 12.788], [10.148, 3.737, 12.123], [3.017, 7.077, 14.379], [7.755, 9.486, 5.718], [6.931, 1.698, 5.494], [5.141, 5.338, 15.307], [2.69, 0.301, 13.826], [6.109, 5.636, 8.126], [7.339, 0.576, 7.854], [0.06, 3.445, 10.524], [2.779, 5.827, 8.731], [5.842, 5.8, 6.538], [6.678, 1.872, 8.621], [9.803, 2.257, 8.298], [6.895, 0.259, 6.295], [4.507, 8.917, 9.811], [1.601, 6.65, 13.705], [1.274, 6.347, 12.151], [10.271, 7.116, 8.51], [10.006, 3.238, 6.98], [2.158, 0.193, 12.251], [6.269, 2.864, 12.77], [5.298, 10.439, 6.297], [5.06, 5.83, 10.444], [7.441, 2.404, 11.719], [10.113, 4.796, 7.426], [2.876, 5.554, 7.131], [8.895, 7.682, 9.169], [6.963, 2.206, 10.174], [8.521, 3.585, 11.971], [4.694, 9.669, 11.228], [9.844, 8.432, 11.775], [0.439, 2.149, 12.53], [8.03, 8.326, 7.964], [3.026, 7.686, 15.873], [1.516, 6.285, 6.546], [6.293, 8.689, 13.009], [0.708, 0.688, 11.816], [4.183, 9.732, 8.463], [8.184, 0.99, 12.038], [0.881, 2.665, 6.331], [4.234, 6.1, 6.408], [9.203, 8.741, 10.325], [4.242, -0.177, 13.768], [2.704, 1.888, 14.201], [3.444, 6.267, 10.139], [3.01, 3.944, 6.938], [10.464, 6.344, 7.087], [6.355, 4.455, 5.723], [4.367, 0.51, 7.501], [10.249, 3.952, 13.896], [0.438, 0.827, 10.246], [6.27, 6.506, 9.474], [2.219, 2.569, 7.249], [7.271, 3.165, 6.138], [0.369, 2.281, 9.51], [5.825, 8.053, 9.422], [9.401, 7.14, 6.081], [5.075, 1.674, 8.403], [3.018, 4.609, 18.05], [8.574, 10.003, 21.755], [9.917, 1.103, 14.568], [1.584, 10.032, 14.723], [5.073, 8.54, 20.362], [7.46, 10.2, 16.309], [1.574, 0.762, 20.175], [1.574, 3.288, 20.363], [6.824, 0.797, 22.131], [7.479, 7.616, 14.197], [9.017, 4.855, 17.538], [-0.156, 2.611, 18.593], [6.823, 7.421, 20.651], [3.322, 6.047, 22.123], [0.474, 6.506, 16.174], [1.639, 2.975, 17.873], [1.574, 10.005, 21.756], [3.325, 8.855, 22.183], [8.572, 0.757, 20.172], [5.214, 8.368, 17.444], [5.234, 6.007, 16.868], [6.254, 5.894, 14.248], [6.426, 9.903, 18.022], [7.24, 0.696, 14.423], [6.536, 2.554, 14.834], [3.324, 0.797, 22.126], [1.574, 8.538, 20.364], [8.133, 3.324, 15.715], [5.074, 6.014, 20.17], [1.601, 7.392, 17.466], [3.323, 2.172, 20.656], [8.573, 3.283, 20.367], [5.074, 4.756, 21.752], [6.82, 3.607, 22.181], [3.322, 7.423, 20.653], [0.899, 2.422, 14.738], [6.822, 8.855, 22.178], [8.514, 2.822, 17.747], [3.939, 9.871, 17.7], [-0.175, 3.604, 22.181], [6.755, 2.332, 18.54], [5.074, 10.006, 21.755], [8.575, 8.534, 20.363], [-0.179, 6.045, 22.131], [8.633, 7.001, 17.758], [3.573, 7.232, 18.482], [8.577, 6.007, 20.17], [0.033, 10.186, 16.167], [1.568, 6.011, 20.173], [3.324, 3.606, 22.181], [0.081, 5.323, 11.98], [9.757, 5.045, 15.629], [-0.177, 7.418, 20.657], [8.789, 9.342, 14.67], [5.074, 0.981, 18.053], [8.4, 6.554, 15.687], [-0.176, 8.854, 22.183], [6.823, 6.048, 22.123], [6.3, 8.509, 15.76], [1.573, 4.755, 21.754], [6.822, 2.17, 20.657], [-0.096, 7.22, 18.608], [3.298, 1.953, 18.485], [-0.176, 2.169, 20.655], [5.073, 3.289, 20.361], [6.747, 7.314, 18.501], [5.168, 3.772, 15.55], [8.922, 0.975, 16.946], [5.076, 0.763, 20.174], [8.574, 4.754, 21.755], [-0.179, 0.795, 22.127], [5.88, 1.269, 16.26], [3.75, 5.629, 14.552], [5.556, 4.823, 12.476], [1.192, 9.258, 17.439], [0.908, 3.865, 16.206], [1.183, 1.405, 16.616], [8.948, 8.89, 17.058], [8.726, 0.276, 13.554], [4.348, 5.604, 18.394], [2.234, 10.507, 18.365]]}, "run_times": ["melt and quench of 2 cells with the learned potential PET-MAD, 64 runs (153 atoms): 1,897 to 5,195 s each on 4 vCPUs (AMD EPYC, Intel Xeon).", "r²SCAN relaxation, 127 runs (153 atoms): 91 to 842 s each on 16 vCPUs (AMD EPYC, Intel Xeon).", "HSE06 single point, 4 runs (153 atoms): 380 to 517 s each on 16 vCPUs (AMD EPYC)."]}